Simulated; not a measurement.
{"formula": "Na3Sr2OsO6", "space_group": "C2/m", "property": "band gap", "method": {"name": "HSE06, without phonons or spin–orbit coupling", "program": "dft", "known_error": "In our one test on a magnet of a 4d or 5d metal HSE06's gap was about 2 eV wider than the measured one, and in 44 magnetic insulators of 3d metals it missed by 0.7 eV on average."}, "notes": ["Whether the gap is direct is judged in the zone of the magnetic cell, which is twice as large as the crystal's primitive cell and folds its bands.", "Excitations within a partly filled d shell can absorb light far below this gap.", "Spin–orbit coupling, which is left out, may change this gap.", "The remaining notes are on the crystal's structure and ground state.", "The magnetic orders were compared without spin–orbit coupling, which is strong on Os, and can change which is lowest.", "r²SCAN can choose the wrong magnetic order, or give one to a crystal that really has none."], "structure": {"cell": {"a": 5.924, "b": 10.43, "c": 5.8, "beta": 109.32}, "sites": [["Na", "2a", 0, 0, 0], ["Na", "4g", 0, 0.3566, 0], ["Sr", "4h", 0, 0.1687, 0.5], ["Os", "2d", 0, 0.5, 0.5], ["O", "4i", 0.286, 0, 0.7049], ["O", "8j", 0.2056, 0.3641, 0.7167]], "relaxed_in": "r²SCAN", "starting_structure": "a calculated one from the Alexandria database"}, "values": {"band_gap_eV": 2.95, "gap_type": "indirect", "least_direct_gap_eV": 2.99, "band_gap_with_spin_orbit_eV": null}, "ground_state": {"method": "r²SCAN", "program": "dft", "energy_above_hull_meV_per_atom": 32, "band_gap_eV": 1.67, "band_gap_with_spin_orbit_eV": 1.44, "magnetic_order": "antiferromagnetic"}, "notes_on_the_results": {"notes": ["HSE06 with spin–orbit coupling isn't set up here for magnets. The change that the coupling makes in r²SCAN would leave a gap of 2.72 eV, but what it does to this partly filled shell there needn't hold in HSE06."]}, "run_times": {"this_property": ["HSE06 single point with band energies (24 atoms, 24 k-points, bands at 4 k-points, spin-polarised): 96 s on 16 vCPUs (Intel Xeon)."]}}